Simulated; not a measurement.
{"formula": "YNbO4", "space_group": "I4_1/a", "property": "core-level shift in X-ray photoemission", "of": {"line": "Y 3d", "reference": "yttrium, in space group 194"}, "method": {"name": "r²SCAN without spin–orbit coupling, with a core electron taken out of one atom in a supercell of 96 atoms, and the valence electrons relaxed (ΔSCF). Our own script subtracts the reference crystal's result", "program": "VASP 6.6.1, with our DFT code and pydefect 0.10.1 for a charged supercell's images", "known_error": "In our tests on 16 lines of oxides with a gap, 11 shifts were 0.4 to 1.5 eV above the measured ones, by 1.1 on average, and the others, which were Ti's and those of the narrow-gap Bi₂O₂Se, were up to 0.8 below them."}, "notes": ["The hole leaves the supercell charged. The screening part includes a correction of +0.44 eV for its periodic images, with the electrons' permittivity of 4.2 to 4.5 that our DFT code gives in r²SCAN.", "Counted from the valence band's top, as the known error's measurements of such crystals are too, a shift tells as much of that top as of the atom's charge. Counted from the Fermi level, as most spectra are, the line would lie higher by up to that top's real distance from the conduction band. The top is r²SCAN's, whose error differs between kinds of state, so a small shift between two crystals with unlike tops may be the functional's.", "A positive shift is a higher binding energy than the reference's. The initial-state part is from the level's depth in the ground state, and the screening part is positive where the hole is screened less well than in the reference. Satellites, vibrations and surfaces are left out.", "The level's depth is from the crystal's own cell, and the screening part from two runs of the supercell with the same settings, with the hole and without. There the hole's atom is a species of its own, and the others may have softer PAW files.", "The reference was calculated at its measured structure.", "The remaining notes are on the crystal's structure and ground state.", "A measured crystal that otherwise matches it is reported with a distortion to a lower symmetry, which the calculated one lacks.", "In a wide-gap oxide of Ti, V, Nb, Ta, Mo or W, the gap in r²SCAN is typically 0 to 15% below the measured edge of absorption, by our tests."], "structure": {"origin_choice": 2, "cell": {"a": 5.198, "c": 10.983}, "sites": [["Y", "4a", 0, 0.25, 0.125], ["Nb", "4b", 0, 0.25, 0.625], ["O", "16f", 0.1774, 0, 0.2853]], "relaxed_in": "r²SCAN", "starting_structure": "a calculated one from the Materials Project"}, "values": {"binding_energy_from_the_valence_band_top_eV": 155.02, "binding_energy_shift_eV": -0.78, "initial_state_part_eV": -3.13, "screening_part_eV": 2.35, "counted_from": "the valence band's top", "reference_counted_from": "the Fermi level"}, "ground_state": {"method": "r²SCAN", "program": "our DFT code", "energy_above_hull_meV_per_atom": 0, "magnetic_order": "none"}, "run_times": {"this_property": ["Our DFT code, r²SCAN DFPT permittivity and Born charges with their ground state (12 atoms, 75 k-points, 75-point k-mesh for the density and further k-points of its own for the field's response): 4 s on 16 vCPUs (AMD EPYC).", "pydefect, image-charge correction: 2 s on 4 vCPUs (Intel Xeon).", "Its runs, timed or not, include those on its reference."]}}